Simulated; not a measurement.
{"formula": "CaB6", "space_group": "Pm-3m", "property": "Bader charges", "method": {"name": "r²SCAN, with Bader's analysis of the density", "program": "our DFT code", "known_error": "In our tests on over 100 crystals, our DFT code's and VASP's mean charges of an element differed by 0.01 e in the median, and by about 0.3 e at most, in perchlorates, where our DFT code's match a calculation with all the electrons."}, "notes": ["A Bader charge is not an oxidation state: in a salt it's usually smaller, and in an alloy it also counts how the atoms share the space.", "Our own script averages the atoms' charges, and gives any maximum of the density on a bond between two like atoms of a non-metal or metalloid to those atoms.", "Electrons between the atoms, as in an electride, count as an atom's unless the density has a maximum there."], "caution": "The crystal's structure or ground state is in some doubt; see the notes after the results.", "structure": {"cell": {"a": 4.137}, "sites": [["Ca", "1a", 0, 0, 0], ["B", "6f", 0.202, 0.5, 0.5]], "relaxed_in": "r²SCAN", "starting_structure": "a measured one from the Crystallography Open Database"}, "values": {"mean_charges_e": {"Ca": 1.58, "B": -0.26}, "mean_basin_volumes_Å3": {"Ca": 13.1, "B": 9.6}}, "ground_state": {"method": "r²SCAN", "program": "our DFT code", "energy_above_hull_meV_per_atom": 0, "magnetic_order": "none"}, "notes_on_the_results": {"notes": ["The remaining notes are on the crystal's structure and ground state.", "The ground state's bands, in r²SCAN, touch or overlap only slightly, and that functional can close a real gap."]}, "run_times": {"this_property": ["Our DFT code, r²SCAN single point with Bader charges (7 atoms, 1,372 k-points): 4 s on 4 vCPUs (AMD EPYC)."]}}